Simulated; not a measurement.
{"series": "The ions of Si(OH)2(OEt)ₙ, in the gas", "what_changes": "the number of OEt ligands, n", "about": "These values are gathered from the members' own records, and the series may have further members that aren't given here. A pair of members is compared in the methods that have both. The methods disagree on it if two put it in opposite orders, each by more than any stated margin, and it's otherwise too close to tell if one is within that margin. Signs are counted likewise. A percentage is null where the mean size is within the margin. Agreement between methods doesn't show that they're right.", "quantities": [{"quantity": "the vertical ionisation energy, in eV", "methods_and_checks": ["Single points in PySCF, in a triple-zeta basis with diffuse functions (quadruple zeta for CCSD(T)), on ωB97X-D3(BJ) structures, with a shared spin–orbit shift and, unless the value is vertical, zero-point energy. A member may never have been made. The check that follows covers only the members that are marked as within it. On 58 measured vertical ionisation energies of main-group molecules (all closed-shell, and mostly halides, hydrides and organics), ωB97M-V is off by a mean of 0.14 eV (1.3%), which passes the limit of 3% that was set beforehand, as do its trends."], "members": [{"member": "Si(OH)2", "ωB97M-V": 9.74, "PBE0-D3(BJ)": 9.58, "r²SCAN-D4": 9.42, "B2GP-PLYP-D3(BJ)": 9.63, "CCSD(T)": 9.77}, {"member": "Si(OH)2(OEt)", "ωB97M-V": 7.79, "PBE0-D3(BJ)": 7.95, "r²SCAN-D4": 7.89, "B2GP-PLYP-D3(BJ)": 7.87, "CCSD(T)": 7.89}, {"member": "Si(OH)2(OEt)2", "ωB97M-V": 10.41, "PBE0-D3(BJ)": 9.93, "r²SCAN-D4": 9.51, "B2GP-PLYP-D3(BJ)": 10.31, "CCSD(T)": 10.61}], "agreement": {"margin": 0.05, "all methods": {"on_each_member's_sign": {"agree": 3, "disagree": 0}, "on_each_pair's_order": {"agree": 3, "disagree": 0}}, "PBE0-D3(BJ) against ωB97M-V": {"on_each_member's_sign": {"agree": 3, "disagree": 0}, "on_each_pair's_order": {"agree": 3, "disagree": 0}, "mean_difference": -0.16, "mean_absolute_difference_as_percent_of_the_mean_size": 2.9, "mean_absolute_difference_in_changes_between_members_as_percent_of_their_mean_size": 24.4}, "r²SCAN-D4 against ωB97M-V": {"on_each_member's_sign": {"agree": 3, "disagree": 0}, "on_each_pair's_order": {"agree": 3, "disagree": 0}, "mean_difference": -0.373, "mean_absolute_difference_as_percent_of_the_mean_size": 4.7, "mean_absolute_difference_in_changes_between_members_as_percent_of_their_mean_size": 38.2}, "B2GP-PLYP-D3(BJ) against ωB97M-V": {"on_each_member's_sign": {"agree": 3, "disagree": 0}, "on_each_pair's_order": {"agree": 3, "disagree": 0}, "mean_difference": -0.0433, "mean_absolute_difference_as_percent_of_the_mean_size": 1.0, "mean_absolute_difference_in_changes_between_members_as_percent_of_their_mean_size": 7.3}, "CCSD(T) against ωB97M-V": {"on_each_member's_sign": {"agree": 3, "disagree": 0}, "on_each_pair's_order": {"agree": 3, "disagree": 0}, "mean_difference": 0.11, "mean_absolute_difference_as_percent_of_the_mean_size": 1.2, "mean_absolute_difference_in_changes_between_members_as_percent_of_their_mean_size": 6.5}}}, {"quantity": "the adiabatic ionisation energy, in eV", "methods_and_checks": ["Single points in PySCF, in a triple-zeta basis with diffuse functions (quadruple zeta for CCSD(T)), on ωB97X-D3(BJ) structures, with a shared spin–orbit shift and, unless the value is vertical, zero-point energy. A member may never have been made. Each ion has the lowest form that any start reached. Other isomers weren't searched for, and may lie lower. The check that follows covers only the members that are marked as within it. On 34 measured adiabatic ionisation energies of main-group molecules (mostly small hydrides, halides and alkyls, and none of Ga, In, Sn or Zn), ωB97M-V is off by a mean of 0.16 eV (1.6%), which passes the limit of 3% that was set beforehand, as do its trends."], "members": [{"member": "Si(OH)2", "ωB97M-V": 9.12, "PBE0-D3(BJ)": 8.94, "r²SCAN-D4": 8.79, "B2GP-PLYP-D3(BJ)": 8.99, "CCSD(T)": 9.14}, {"member": "Si(OH)2(OEt)", "ωB97M-V": 6.24, "PBE0-D3(BJ)": 6.45, "r²SCAN-D4": 6.49, "B2GP-PLYP-D3(BJ)": 6.31, "CCSD(T)": 6.35}, {"member": "Si(OH)2(OEt)2", "ωB97M-V": 9.51, "PBE0-D3(BJ)": 9.27, "r²SCAN-D4": 9.04, "B2GP-PLYP-D3(BJ)": 9.62, "CCSD(T)": 9.72}], "agreement": {"margin": 0.05, "all methods": {"on_each_member's_sign": {"agree": 3, "disagree": 0}, "on_each_pair's_order": {"agree": 3, "disagree": 0}}, "PBE0-D3(BJ) against ωB97M-V": {"on_each_member's_sign": {"agree": 3, "disagree": 0}, "on_each_pair's_order": {"agree": 3, "disagree": 0}, "mean_difference": -0.07, "mean_absolute_difference_as_percent_of_the_mean_size": 2.5, "mean_absolute_difference_in_changes_between_members_as_percent_of_their_mean_size": 13.8}, "r²SCAN-D4 against ωB97M-V": {"on_each_member's_sign": {"agree": 3, "disagree": 0}, "on_each_pair's_order": {"agree": 3, "disagree": 0}, "mean_difference": -0.183, "mean_absolute_difference_as_percent_of_the_mean_size": 4.2, "mean_absolute_difference_in_changes_between_members_as_percent_of_their_mean_size": 22.0}, "B2GP-PLYP-D3(BJ) against ωB97M-V": {"on_each_member's_sign": {"agree": 3, "disagree": 0}, "on_each_pair's_order": {"agree": 3, "disagree": 0}, "mean_difference": 0.0167, "mean_absolute_difference_as_percent_of_the_mean_size": 1.2, "mean_absolute_difference_in_changes_between_members_as_percent_of_their_mean_size": 7.3}, "CCSD(T) against ωB97M-V": {"on_each_member's_sign": {"agree": 3, "disagree": 0}, "on_each_pair's_order": {"agree": 3, "disagree": 0}, "mean_difference": 0.113, "mean_absolute_difference_as_percent_of_the_mean_size": 1.4, "mean_absolute_difference_in_changes_between_members_as_percent_of_their_mean_size": 5.8}}}, {"quantity": "the peak of the total cross section for ionisation by electrons, in Å²", "methods_and_checks": ["The binary-encounter-Bethe (BEB) model, on PySCF's Hartree–Fock orbitals with its threshold moved to DFT's ionisation energy, or on G₀W₀'s levels from ωB97X-D3(BJ). Both have core potentials beyond Ne. On 13 measured peak cross sections of main-group molecules (etchants, CO2 and halides of Si, Ga, Ge and Sn), BEB on Hartree–Fock's levels is off by a mean of 1.54 Å² (20.6%), and it misses the limits that were set beforehand (20% in values, 50% in their differences, and 85% of those with the right sign). On those 13, BEB on G₀W₀'s levels is off by 22.7%, and misses the limits too. On 7 more (alcohols, oxides of nitrogen and C2H2), which are too few to judge, the two are off by 12.5% and 20.6%, or 16.1% and 19.5% with a rough value for SiMe4."], "members": [{"member": "Si(OH)2", "BEB on Hartree–Fock's levels": 6.37, "BEB on G₀W₀'s levels": 7.09}, {"member": "Si(OH)2(OEt)", "BEB on Hartree–Fock's levels": 12.7, "BEB on G₀W₀'s levels": 14.4}, {"member": "Si(OH)2(OEt)2", "BEB on Hartree–Fock's levels": 18.8, "BEB on G₀W₀'s levels": 21.5}], "agreement": {"BEB on G₀W₀'s levels against BEB on Hartree–Fock's levels": {"on_each_member's_sign": {"agree": 3, "disagree": 0}, "on_each_pair's_order": {"agree": 3, "disagree": 0}, "mean_difference": 1.71, "mean_absolute_difference_as_percent_of_the_mean_size": 13.5, "mean_absolute_difference_in_changes_between_members_as_percent_of_their_mean_size": 15.9}}}, {"quantity": "the mean static electronic polarisability, in Å³", "methods_and_checks": ["ωB97M-V without its VV10 term, in PySCF, with all electrons in x2c-TZVPPall and diffuse functions. The polarisability is the electronic part alone, from the dipole in small static fields. The check that follows covers only the members that are marked as within it. On 16 measured polarisabilities (of hydrides, halides, three metallocenes and OsO4), ωB97M-V is off by a mean of 0.31 Å³ (3.6%), which passes the limit of 6% that was set beforehand, as do its trends."], "members": [{"member": "Si(OH)2", "ωB97M-V": 5.88}, {"member": "Si(OH)2(OEt)", "ωB97M-V": 10.2}, {"member": "Si(OH)2(OEt)2", "ωB97M-V": 13.1}]}]}